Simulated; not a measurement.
{"formula": "Cs2CuRuCl6", "space_group": "P-3m1", "property": "band gap", "method": {"name": "HSE06, without phonons or spin–orbit coupling", "program": "dft", "known_error": "In our one test on a magnet of a 4d or 5d metal HSE06's gap was about 2 eV wider than the measured one, and in 44 magnetic insulators of 3d metals it missed by 0.7 eV on average."}, "notes": ["The least direct gap is taken within one spin.", "An atomic sphere holds only a third to three quarters of a 4d or 5d ion's spin.", "The remaining notes are on the crystal's structure and ground state.", "r²SCAN binds monovalent Cu in halides too weakly against divalent Cu and the metal, by 0.3 to 0.5 eV for each Cu atom in our tests against measurement. So it makes the real CuCl, CuBr and CuI unstable, and halides with less Cu too stable.", "Without a U, r²SCAN+rVV10 can turn an insulating oxide or halide with moments into a metal.", "r²SCAN+rVV10 can give a metal moments that are too large, or that the real one lacks, and can choose the wrong order."], "caution": "The crystal's structure or ground state is in some doubt; see the notes after the results.", "structure": {"cell": {"a": 7.141, "c": 5.816}, "sites": [["Cs", "2d", "1/3", "2/3", 0.241], ["Cu", "1a", 0, 0, 0], ["Ru", "1b", 0, 0, 0.5], ["Cl", "6i", 0.1589, 0.8411, 0.7343]], "relaxed_in": "r²SCAN+rVV10", "starting_structure": "a calculated one, made by putting other elements into a structure from the Materials Project or the Crystallography Open Database and relaxing it with the learned potential PET-OMat"}, "values": {"band_gap_eV": 1.29, "gap_type": "indirect", "valence_top_at": "M", "conduction_bottom_at": "A", "least_direct_gap_eV": 1.56, "least_direct_gap_at": "A", "sizes_of_the_largest_moments_within_atomic_spheres_μB": {"Ru": 0.71, "Cu": 0.11}}, "ground_state": {"method": "r²SCAN+rVV10", "program": "dft", "energy_above_hull_meV_per_atom": 8, "band_gap_eV": 0.0, "magnetic_order": "ferromagnetic", "kind_of_order_is_decided_in_this_method": false}, "notes_on_the_results": {"notes": ["Both edges belong to the minority spin.", "The structure was relaxed as a metal's, since r²SCAN+rVV10 leaves it no gap.", "The remaining notes are on the crystal's structure and ground state.", "The magnetic order is undecided, since the lowest states are too close to rank with confidence.", "The Ru ions lie on a symmetry axis and, by a rough count from the net moment, may have their d level partly filled. Uniform strains that split it led to no clearly lower state, but no run started from a Jahn–Teller distortion that alternates from ion to ion. So r²SCAN+rVV10 could have missed a gap that needs such a distortion, or an order of the orbitals or charges.", "The ground state leaves out spin–orbit coupling, which is strong on Ru, and can change or remove the moments, and with them the order and any gap."]}, "run_times": {"this_property": ["HSE06 single point with band energies, 2 runs (10 atoms, 80 k-points, bands at 4 k-points, spin-polarised): 28 to 35 s each on 16 vCPUs (AMD EPYC)."]}}